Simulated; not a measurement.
{"formula": "CuAl2O4", "space_group": "Cm", "property": "band gap", "method": {"name": "HSE06, without phonons or spin–orbit coupling", "program": "dft", "known_error": "In our tests on nine magnetic oxides of copper, HSE06's gap was always wider than the measured one, by 1.4 eV on average."}, "notes": ["Coordinates of k are in the reciprocal axes of the conventional cell.", "The remaining notes are on the crystal's structure and ground state.", "Without a U, r²SCAN can turn an insulating oxide or halide with moments into a metal.", "r²SCAN can give a metal moments that are too large, or that the real one lacks, and can choose the wrong order."], "caution": "The crystal's structure or ground state is in some doubt; see the notes after the results.", "structure": {"cell": {"a": 9.816, "b": 5.712, "c": 19.043, "beta": 100.62}, "sites": [["Cu", "2a", 0, 0, 0], ["Cu", "2a", 0.0638, 0, 0.1851], ["Cu", "2a", 0.1443, 0, 0.4678], ["Cu", "2a", 0.2431, 0, 0.7483], ["Cu", "2a", 0.487, 0, 0.4963], ["Cu", "2a", 0.6534, 0, 0.9696], ["Cu", "2a", 0.7329, 0, 0.2445], ["Cu", "2a", 0.8989, 0, 0.7186], ["Al", "2a", 0.0232, 0, 0.5909], ["Al", "2a", 0.2669, 0, 0.3388], ["Al", "2a", 0.3072, 0, 0.9318], ["Al", "2a", 0.3981, 0, 0.2154], ["Al", "2a", 0.5314, 0, 0.0929], ["Al", "2a", 0.5525, 0, 0.6826], ["Al", "2a", 0.7784, 0, 0.8415], ["Al", "2a", 0.7976, 0, 0.4341], ["Al", "4b", 0.0144, 0.2518, 0.3404], ["Al", "4b", 0.0242, 0.2456, 0.8414], ["Al", "4b", 0.269, 0.2456, 0.5911], ["Al", "4b", 0.2806, 0.2524, 0.0912], ["O", "2a", 0.0752, 0, 0.7862], ["O", "2a", 0.0808, 0, 0.2932], ["O", "2a", 0.2058, 0, 0.6434], ["O", "2a", 0.2321, 0, 0.1457], ["O", "2a", 0.3207, 0, 0.5361], ["O", "2a", 0.341, 0, 0.029], ["O", "2a", 0.4491, 0, 0.3915], ["O", "2a", 0.4673, 0, 0.8962], ["O", "2a", 0.5639, 0, 0.2841], ["O", "2a", 0.5877, 0, 0.7823], ["O", "2a", 0.7119, 0, 0.6468], ["O", "2a", 0.7195, 0, 0.1441], ["O", "2a", 0.8312, 0, 0.0366], ["O", "2a", 0.8333, 0, 0.5341], ["O", "2a", 0.9544, 0, 0.3979], ["O", "2a", 0.9614, 0, 0.8941], ["O", "4b", 0.0912, 0.2274, 0.5354], ["O", "4b", 0.1008, 0.2737, 0.0372], ["O", "4b", 0.2013, 0.2446, 0.3985], ["O", "4b", 0.2088, 0.2593, 0.8966], ["O", "4b", 0.3381, 0.2174, 0.2791], ["O", "4b", 0.3463, 0.2728, 0.7859], ["O", "4b", 0.4544, 0.2582, 0.6471], ["O", "4b", 0.4559, 0.2153, 0.1495]], "relaxed_in": "r²SCAN", "starting_structure": "a calculated one from the Materials Project"}, "values": {"band_gap_eV": 0.55, "gap_type": "direct", "valence_top_at": "zone-boundary point k = (1, 0, 0)", "conduction_bottom_at": "zone-boundary point k = (1, 0, 0)", "least_direct_gap_eV": 0.55, "sizes_of_the_largest_moments_within_atomic_spheres_μB": {"Cu": 0.8, "O": 0.11}}, "ground_state": {"method": "r²SCAN", "program": "dft", "energy_above_hull_meV_per_atom": 71, "band_gap_eV": 0.0, "magnetic_order": "ferromagnetic", "kind_of_order_is_decided_in_this_method": false}, "notes_on_the_results": {"notes": ["Both edges belong to the minority spin.", "The valence bands are as high at a point near k = (1, 0.2, 0), to within 0.01 eV.", "The conduction bands are as low at the zone-boundary point k = (1, 0, −0.5), to within 0.01 eV.", "The structure was relaxed as a metal's, since r²SCAN leaves it no gap.", "The remaining notes are on the crystal's structure and ground state.", "The crystal's relaxation began in space group R3m with 56 atoms in the primitive cell, and didn't keep that symmetry.", "Another structure of this formula, one from the Materials Project in space group Cm too but with its atoms arranged differently, lies 6 meV per atom below the crystal.", "The magnetic order is undecided, since the lowest states are too close to rank with confidence.", "The ground state's Fermi level lies about 0.9 eV below a gap of about 2.3 eV, with 8 holes between them for every 56 atoms."]}, "run_times": {"this_property": ["HSE06 single point with band energies, 3 runs (56 atoms, 30 k-points, spin-polarised): from 6.9 min (bands at 5 k-points) to 8.0 min (bands at 9 k-points) on 32 vCPUs (Intel Xeon), summing to 23 min.", "PBEsol+U single point, 2 runs (56 atoms, 9 k-points, spin-polarised): 19 to 29 s each on 4 vCPUs (AMD EPYC).", "PBEsol+U search for the lowest filling of the orbitals (56 atoms, 9 k-points, spin-polarised, light settings): 6.4 min on 4 vCPUs (AMD EPYC).", "Together these used 13 vCPU-hours."]}}